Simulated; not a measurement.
{"formula": "V5RhPt4", "space_group": "P4/mmm", "property": "altermagnetism and spin splitting", "method": {"name": "r²SCAN", "program": "dft", "known_error": "Its classing of a given order agreed with a second analysis for all 137 antiferromagnets in our tests, so it is as sure as the calculated order and structure."}, "notes": ["In the calculated order, spins are opposed in all of the V1–V1 pairs at 2.71 Å and in all of the V2–V2 pairs at 2.71 Å. An element's sites are numbered as they come in the structure. The real crystal's pattern can be another.", "The values leave out spin–orbit coupling.", "The remaining notes are on the crystal's structure and ground state.", "r²SCAN can give a metal moments that are too large, or that the real one lacks, and can choose the wrong order."], "structure": {"cell": {"a": 2.71, "c": 19.15}, "sites": [["V", "1a", 0, 0, 0], ["V", "2g", 0, 0, 0.2023], ["V", "2g", 0, 0, 0.4051], ["Rh", "1d", 0.5, 0.5, 0.5], ["Pt", "2h", 0.5, 0.5, 0.1013], ["Pt", "2h", 0.5, 0.5, 0.3028]], "relaxed_in": "r²SCAN", "starting_structure": "a calculated one from the Alexandria database"}, "values": {"is_altermagnet": false, "largest_spin_moment_within_a_sphere_μB": 1.12}, "ground_state": {"method": "r²SCAN", "program": "dft", "energy_above_hull_meV_per_atom": 42, "magnetic_order": "antiferromagnetic"}, "notes_on_the_results": {"notes": ["It isn't an altermagnet, since a translation takes one spin's atoms to the other's, which makes the two spins' bands the same at every k-point. None of the orders that were searched is one."]}}